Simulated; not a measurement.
{"formula": "Sr2P3", "space_group": "Pnna", "property": "electric field gradients and quadrupole couplings", "method": {"name": "r²SCAN", "program": "dft", "known_error": "In our tests on 74 crystals, 83 quadrupole couplings of various elements lay typically 10% from the measured ones, and within 25% four times in five, though small ones can be far off."}, "notes": ["The gradients are for atoms at rest. Vzz is the tensor's principal value of largest size. A coupling is the size of eQVzz/h, for the isotope's tabulated quadrupole moment Q (Stone, IAEA, INDC(NDS)-0833, 2021). A site's number counts its element's sites in the structure's order."], "caution": "Some of these results are doubtful; see the notes after them.", "structure": {"cell": {"a": 13.704, "b": 5.99, "c": 5.995}, "sites": [["Sr", "4c", 0.25, 0, 0.0078], ["Sr", "4d", -0.0011, 0.25, 0.25], ["P", "4d", 0.4066, 0.25, 0.25], ["P", "8e", 0.1702, 0.0202, 0.5192]], "relaxed_in": "r²SCAN", "starting_structure": "a guess, made by putting other elements into another crystal's structure, and relaxing or resizing it with learned potentials"}, "values": {"sites": {"Sr1": {"Vzz_1e21_V_per_m2": 1.29, "asymmetry": 0.5, "Vzz_axis": "at 71° to its shortest bond (to P)", "isotope": "87Sr", "quadrupole_coupling_size_MHz": 9.53, "highest_NQR_line_MHz": 1.56}, "Sr2": {"Vzz_1e21_V_per_m2": 2.09, "asymmetry": 0.65, "Vzz_axis": "at 83° to its shortest bond (to P)", "isotope": "87Sr", "quadrupole_coupling_size_MHz": 15.4, "highest_NQR_line_MHz": 2.48}, "P1": {"Vzz_1e21_V_per_m2": 12.5, "asymmetry": 0.42}, "P2": {"Vzz_1e21_V_per_m2": -10.4, "asymmetry": 0.29}}}, "ground_state": {"method": "r²SCAN", "program": "dft", "energy_above_hull_meV_per_atom": 132, "magnetic_order": "none"}, "notes_on_the_results": {"notes": ["At P1 and P2, a coarser mesh of k-points may change the gradient by up to a quarter, or by 0.04 × 10²¹ V/m² where it is small.", "The remaining notes are on the crystal's structure and ground state.", "Another structure of this formula, one built by analogy with a form of Sr₂Sb₃, in space group P2_1/c, lies 99 meV per atom below the crystal."]}, "run_times": {"this_property": ["r²SCAN single point with electric field gradients, 2 runs (20 atoms): 14 s (196 k-points) and 23 s (384 k-points) on 16 vCPUs (AMD EPYC)."]}}